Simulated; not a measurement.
{"formula": "Ba6Ru3O14", "space_group": "P3", "property": "electronic permittivity and Born charges", "method": {"name": "HSE06 perturbation theory, with the ions held, on the structure from r²SCAN, in its magnetic order and averaged over that order's domains", "program": "dft", "known_error": "In our tests of HSE06 on 15 magnetic insulators, beside four in which it gave no value or didn't finish, the electronic permittivity was typically 6% from the measured one, and no crystal's mean error was much over 10%, except in two compounds of Eu, whose values were 20 and 51% too high, but no tested crystal had a moment on a 4d or 5d metal."}, "notes": ["HSE06, or a U, can also open a gap in a crystal that is really a metal, and an insulator's response then doesn't apply to it.", "The indices and the reflectance, at normal incidence, hold well below the gap and above the vibrations, and the polarisability is by Clausius and Mossotti's relation. A single permittivity is a mean over directions, and the single index and the reflectance follow from the mean electronic permittivity. The principal indices are listed lowest first, and the birefringence is their spread.", "Tensors have x along a and y in the plane of a and b, and a Born tensor is that of the atom at its site's listed position, with a row for each direction of the field. An element's sites are numbered in the structure's order.", "The structure's stability wasn't tested in HSE06.", "The remaining notes are on the crystal's structure and ground state.", "Without a U, r²SCAN can turn an insulating oxide or halide with moments into a metal.", "r²SCAN can give a metal moments that are too large, or that the real one lacks, and can choose the wrong order."], "caution": "Some of these results are doubtful; see the notes after them.", "structure": {"cell": {"a": 9.549, "c": 5.228}, "sites": [["Ba", "3d", 0.0096, 0.4399, 0], ["Ba", "3d", 0.3122, 0.2261, 0.465], ["Ru", "1a", 0, 0, 0.0238], ["Ru", "1b", "1/3", "2/3", 0.5598], ["Ru", "1c", "2/3", "1/3", 0.7047], ["O", "1a", 0, 0, 0.6836], ["O", "1b", "1/3", "2/3", 0.2195], ["O", "3d", 0.0549, 0.1949, 0.1644], ["O", "3d", 0.1997, 0.7297, 0.6879], ["O", "3d", 0.4681, 0.2713, 0.9133], ["O", "3d", 0.5276, 0.1348, 0.5017]], "relaxed_in": "r²SCAN", "starting_structure": "a calculated one from the Alexandria database"}, "values": {"electronic_permittivity": 4.27, "refractive_index": 2.07, "principal_refractive_indices": [1.998, 2.099, 2.099], "birefringence": 0.101, "reflectance_below_the_gap": 0.121, "electronic_polarisability_Å3_per_formula_unit": 51.4, "electronic_permittivity_tensor": [[4.41, 0, 0], [0, 4.41, 0], [0, 0, 3.99]], "born_charges_e": [{"site": "Ba1", "mean": 2.72, "tensor": [[3.31, 0.48, 0.11], [0.34, 2.25, -0.32], [0.47, 0.03, 2.6]]}, {"site": "Ba2", "mean": 2.73, "tensor": [[3.39, 0.74, 0.43], [0.62, 2.29, 0.48], [0.32, 0.17, 2.49]]}, {"site": "Ru1", "mean": 4.06, "tensor": [[3.91, -0.23, 0], [0.23, 3.91, 0], [0, 0, 4.35]]}, {"site": "Ru2", "mean": 3.61, "tensor": [[3.53, -0.1, 0], [0.1, 3.53, 0], [0, 0, 3.79]]}, {"site": "Ru3", "mean": 4.55, "tensor": [[4.53, 0.07, 0], [-0.07, 4.53, 0], [0, 0, 4.58]]}, {"site": "O1", "mean": -2.11, "tensor": [[-1.44, -0.04, 0], [0.04, -1.44, 0], [0, 0, -3.45]]}, {"site": "O2", "mean": -1.65, "tensor": [[-1.02, -0.06, 0], [0.06, -1.02, 0], [0, 0, -2.89]]}, {"site": "O3", "mean": -2.17, "tensor": [[-2.06, 0.69, 0.13], [0.54, -2.86, -0.53], [0.05, -0.34, -1.6]]}, {"site": "O4", "mean": -1.61, "tensor": [[-2.41, 0.24, 0.58], [0.15, -1.31, -0.21], [0.53, -0.22, -1.12]]}, {"site": "O5", "mean": -2.24, "tensor": [[-2.43, -0.28, 0.68], [-0.1, -2.05, 0.22], [0.92, 0.36, -2.23]]}, {"site": "O6", "mean": -2.25, "tensor": [[-1.9, -0.2, -0.23], [-0.12, -2.57, -0.89], [-0.27, -1.09, -2.27]]}]}, "ground_state": {"method": "r²SCAN", "program": "dft", "energy_above_hull_meV_per_atom": 99, "magnetic_order": "ferrimagnetic", "kind_of_order_is_decided_in_this_method": false}, "notes_on_the_results": {"notes": ["The crystal has no gap in r²SCAN, and a separate run found one of 0.35 eV in HSE06.", "Where the gap without exact exchange is narrow or closed, as it is here, HSE06's electronic permittivity can be far off.", "The remaining notes are on the crystal's structure and ground state.", "A distortion to a lower symmetry strains the crystal by up to 0.6% and shifts atoms by up to 0.08 Å, which is averaged out in the structure that is given.", "The ground state's Fermi level lies about 0.1 eV above a gap of about 0.5 eV, with 1 electron between them for every 23 atoms, and about 0.5 eV below a gap of about 0.3 eV, with 3 holes between them for every 23 atoms.", "The ground state leaves out spin–orbit coupling, which is strong on Ru, and can change or remove the moments, and with them the order and any gap."]}, "run_times": {"this_property": ["HSE06 single point (23 atoms, 30 k-points, spin-polarised): 4.1 min on 16 vCPUs (AMD EPYC).", "HSE06 DFPT permittivity and Born charges with their ground state (23 atoms, 30 k-points, spin-polarised): 96 min on 32 vCPUs (AMD EPYC).", "Together these used 52 vCPU-hours."]}}